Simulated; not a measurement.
{"material": "amorphous Ti₂₈W₂₈Co₂₇N₁₇", "nominal_atomic_percent": {"Co": 27.0, "N": 17.0, "Ti": 28.0, "W": 28.0}, "how_its_cells_were_made": "The learned potential PET-OMat-S 1.0 cooled 6 melts of about 100 atoms (starting temperature 3600 to 3900 K) at 78 to 85 K/ps, with its pressure corrected to DFT's, to 45% of their starting temperature, and then to 300 K in a few ps. VASP, in r²SCAN at one k-point, with collinear spin from a ferromagnetic start, then relaxed each glass's atoms and volume at 0 K. Springs keep nitrogen atoms from pairing while a cell is hot, so a real melt might lose that nitrogen as gas. So fast a quench leaves more disorder than a real glass has, and the composition may really crystallise or unmix.", "cell": "Number 5 of 6. One cell's values scatter about the glass's.", "atoms_in_the_cell": {"Co": 27, "N": 17, "Ti": 28, "W": 28}, "structure": {"method": "A learned potential's quench, relaxed in r²SCAN by VASP.", "cubic_cell_side_angstrom": 10.878, "positions_angstrom": {"Co": [[4.72, 2.0, 4.86], [9.96, 3.66, 9.39], [3.99, 8.74, 7.61], [2.12, 7.62, 7.96], [5.05, 6.99, 0.88], [3.9, 0.25, 6.25], [5.29, 9.24, 5.46], [1.77, 3.16, 2.08], [4.68, 5.8, 3.03], [1.13, 3.14, 8.15], [2.84, 4.64, 4.12], [7.23, 3.55, 6.55], [9.95, 7.43, 6.93], [5.29, 1.92, 7.37], [2.97, 4.25, 9.09], [9.1, 4.87, 2.59], [0.79, 5.24, 3.02], [1.69, 7.62, 10.5], [8.43, 10.16, 7.25], [0.39, 6.92, 1.64], [8.94, 1.37, 6.31], [6.18, 2.51, 0.99], [1.14, 10.5, 4.04], [5.54, 8.52, 9.69], [10.04, 9.22, 3.43], [6.8, 5.98, 4.69], [8.92, 10.25, 9.63]], "N": [[5.69, 9.86, 3.23], [6.03, 4.51, 3.57], [7.65, 1.16, 3.74], [3.25, 9.63, 1.55], [5.91, 0.94, 8.85], [9.88, 7.21, 8.99], [10.27, 5.5, 6.82], [3.25, 3.16, 0.82], [7.12, 9.88, 5.78], [2.38, 8.65, 4.01], [2.75, 0.56, 10.19], [5.24, 0.8, 0.75], [1.04, 4.24, 9.87], [9.75, 7.72, 4.87], [0.81, 10.54, 7.13], [2.14, 6.13, 5.3], [4.01, 1.33, 3.23]], "Ti": [[0.87, 7.38, 4.38], [3.1, 7.56, 2.15], [2.29, 1.89, 4.12], [2.41, 0.49, 8.22], [3.73, 10.11, 3.63], [4.46, 3.34, 2.68], [8.31, 5.41, 7.84], [10.53, 4.01, 0.99], [7.64, 9.92, 3.67], [1.59, 2.39, 10.47], [7.52, 3.27, 4.19], [10.29, 9.71, 5.84], [5.95, 10.11, 7.76], [2.15, 5.2, 0.54], [6.76, 0.95, 5.61], [8.1, 8.15, 8.69], [8.86, 7.3, 2.76], [2.23, 9.54, 6.01], [9.35, 5.64, 5.0], [3.16, 9.38, 10.25], [7.63, 2.0, 8.4], [5.21, 9.55, 1.24], [0.48, 5.76, 8.62], [5.92, 0.94, 2.74], [3.19, 0.84, 1.35], [6.8, 0.21, 10.47], [0.29, 9.02, 8.42], [7.77, 8.0, 5.71]], "W": [[8.46, 2.27, 2.02], [9.0, 6.03, 10.68], [4.78, 4.47, 0.15], [9.73, 0.88, 4.07], [6.48, 6.22, 9.83], [0.27, 1.26, 1.93], [0.67, 10.69, 10.53], [0.97, 4.51, 5.8], [6.86, 5.23, 1.84], [10.19, 8.33, 10.88], [6.05, 7.81, 3.16], [5.6, 6.9, 7.18], [7.65, 3.8, 10.44], [3.13, 2.84, 6.8], [10.6, 3.28, 3.83], [0.75, 1.51, 6.06], [10.45, 0.97, 8.33], [9.78, 3.4, 6.92], [3.23, 5.56, 6.94], [3.87, 7.24, 4.94], [4.52, 2.07, 9.94], [5.4, 4.28, 8.34], [5.14, 4.3, 5.48], [3.76, 6.62, 9.49], [1.19, 9.41, 1.87], [7.43, 8.17, 0.64], [9.41, 1.65, 10.67], [9.13, 10.22, 1.37]]}}, "density": {"method": "The volume that VASP's r²SCAN gave after the learned potential's quench.", "known_error": "Against 31 measured amorphous metals it was 3% high on average, and its root-mean-square error in a change was 9%.", "g_per_cm3": 10.7}}